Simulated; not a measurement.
{"formula": "ZnSnO3", "space_group": "R3c", "property": "infrared spectrum", "method": {"name": "r²SCAN, from the harmonic vibrations at Γ and the Born charges", "program": "our DFT code", "known_error": "In our tests of r²SCAN on 200 measured infrared and Raman lines of 41 crystals, half of the frequencies were within 1.6% and nine in ten within 7%, soft ones worst, but no intensity was compared with a measurement."}, "notes": ["By symmetry, the optical modes are 4A1 + 9E, seen in both Raman and infrared spectra; and 5A2, seen in neither.", "The lines are at their harmonic, transverse frequencies. Stability away from Γ wasn't calculated. Only some are described one by one, mostly the strongest. Intensities are areas, averaged over directions and for a mole of the formula as it's written. A relative one has the largest as 100, and is null where symmetry forbids the line. Brackets give the direction of the field that is absorbed. Only the main shares of the kinetic energy are given. A line with no motion named may still stretch bonds.", "The values leave out spin–orbit coupling.", "The remaining notes are on the crystal's structure and ground state.", "The gap of an oxide of Zn, Cd, In or tetravalent Sn in r²SCAN is often half the real one."], "caution": "The crystal's structure or ground state is in some doubt; see the notes after the results.", "values": {"infrared_active_lines": 13, "strongest_line_cm-1": 415, "its_intensity_km_per_mol": 1346, "total_intensity_km_per_mol": 3430, "highest_polar_longitudinal_frequency_cm-1": 705, "lines": [{"frequency_cm-1": 110, "symmetry": "A2", "relative_intensity": null, "raman_active": false, "kinetic_energy": "Zn 82%, Sn 17%"}, {"frequency_cm-1": 131, "symmetry": "A1 (∥ c)", "relative_intensity": 12, "raman_active": true, "kinetic_energy": "Zn 70%, O 16%", "motion": "stretches Zn–O"}, {"frequency_cm-1": 223, "symmetry": "E (⊥ c)", "relative_intensity": 17, "raman_active": true, "kinetic_energy": "O 45%, Sn 44%"}, {"frequency_cm-1": 238, "symmetry": "A1 (∥ c)", "relative_intensity": 38, "raman_active": true, "kinetic_energy": "O 68%, Sn 30%"}, {"frequency_cm-1": 415, "symmetry": "E (⊥ c)", "relative_intensity": 100, "raman_active": true, "kinetic_energy": "O 86%", "motion": "stretches Zn–O and Sn–O"}, {"frequency_cm-1": 483, "symmetry": "E (⊥ c)", "relative_intensity": 17, "raman_active": true, "kinetic_energy": "O 97%", "motion": "stretches Zn–O and Sn–O"}, {"frequency_cm-1": 526, "symmetry": "E (⊥ c)", "relative_intensity": 10, "raman_active": true, "kinetic_energy": "O 97%", "motion": "stretches Sn–O"}, {"frequency_cm-1": 591, "symmetry": "A1 (∥ c)", "relative_intensity": 31, "raman_active": true, "kinetic_energy": "O 95%", "motion": "stretches Sn–O"}, {"frequency_cm-1": 649, "symmetry": "E (⊥ c)", "relative_intensity": 19, "raman_active": true, "kinetic_energy": "O 96%", "motion": "stretches Sn–O"}, {"frequency_cm-1": 700, "symmetry": "A2", "relative_intensity": null, "raman_active": false, "kinetic_energy": "O 100%", "motion": "stretches Sn–O"}], "all_absorbing_lines_cm-1": [131, 154, 195, 223, 238, 256, 297, 415, 470, 483, 526, 591, 649], "their_relative_intensities": [12, 6, 0, 17, 38, 1, 1, 100, 3, 17, 10, 31, 19]}, "structure": {"cell": {"a": 5.27, "c": 14.021}, "sites": [["Zn", "6a", 0, 0, 0], ["Sn", "6a", 0, 0, 0.2179], ["O", "18b", 0.0358, 0.3569, 0.2876]], "relaxed_in": "r²SCAN", "starting_structure": "a calculated one from the Materials Project"}, "ground_state": {"method": "r²SCAN", "program": "our DFT code", "energy_above_hull_meV_per_atom": 32, "magnetic_order": "none"}, "notes_on_the_results": {"notes": ["The Born charges, as means over directions and each element's atoms, are 2.32 for Zn, 4.24 for Sn and −2.19 for O.", "The remaining notes are on the crystal's structure and ground state.", "Only estimates put some other structures of this formula higher, so one may still be lower. They rest partly on a stored DFT result in VASP's r²SCAN+rVV10, shifted by a fit to the scale of our DFT code's r²SCAN, and partly on a structure that a learned potential relaxed, and DFT didn't."]}, "run_times": {"this_property": ["Our DFT code, r²SCAN DFPT Γ-point phonons, permittivity and Born charges with their ground state (10 atoms, 5×5×5 k-mesh, 6×6×6 k-mesh for the field's response in a reduced basis): 2.8 min on 16 vCPUs (AMD EPYC)."]}}